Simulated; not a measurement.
{"step": "NH3* + I* → NH2* + HI*", "face": "Mo(111)", "about": "Part of a network of reactions for the thermal atomic layer deposition of Mo on itself. The slab was cut from the crystal at rev-vdW-DF2's lattice (a = 3.149 Å), and is 9.7 Å thick, with its lowest 50% of atoms held. In rev-vdW-DF2 its surface energy is 8% above that of the lowest face that was tried, (110). In rev-vdW-DF2's tests of this slab with Cl, CO and an adatom, a finer k-mesh than the energies' moved an energy of adsorption by up to 0.03 eV (1.5%), a wider cell (where the site was the same) by 0.010 eV (0.6%), and more held layers by 0.06 eV (3.7%), where the percentages are of those energies' mean size.", "method": "Plane-wave PAW DFT in our DFT code. rev-vdW-DF2 made the structures and vibrations, from starts that learned potentials proposed, and r²SCAN+rVV10, optB88-vdW and RPBE are single points on those structures. optB88-vdW is close kin to rev-vdW-DF2, so their agreement shows little, and RPBE has no dispersion, so it binds large fragments too weakly. A star marks what is adsorbed. Each fragment is alone in its cell on a clean face, where a film that grows is crowded and rough. Energies are electronic, with no zero-point energy unless they say so. The slab is Mo84, with its lowest 42 atoms held, in a cell of 1.20 nm² by 27.5 Å, with a dipole correction. Its k-mesh is 2×2 shifted for structures and 3×3 shifted for energies, which are extrapolated from a Gaussian smearing of 0.2 eV. Each energy had a search for lower electronic states. rev-vdW-DF2's also tested for a magnet, and the other methods have spin only where it found one. Wavenumbers are with the slab held still, so by the reduced mass the stretch of a bond to one of its atoms is too low, by up to about half where that atom is much the lighter. Reactants and products are each at their lowest found, and apart, from runs that aren't among those timed here. Atoms count as bonded within 1.22 times the sum of their covalent radii plus 0.1 Å, and hollows of different stacking aren't told apart.", "search": "The learned potential PET-MAD began 36 scans and 80 guesses with the bonds half made, and refined the lowest, which it also tried at 24 other places. Another learned potential climbed from 32 copies of the lowest tops. DFT tried 3 of the lowest paths, and a lower one may exist. Moves between sites and conformers are taken to be faster than the step. One calculator jumped between all these structures, which is the likely cause of any warning on its trajectory's energy.", "known_errors": ["Against 15 barriers of small molecules on Ru, Rh, Ir and NiAl, derived from measurements (three are those of functionals that match molecular beams, one of them RPBE), the mean absolute error was 0.41 eV (46% of the mean size) in rev-vdW-DF2, 0.50 (55%) in r²SCAN+rVV10, 0.35 (39%) in optB88-vdW and 0.16 (18%) in RPBE. On average rev-vdW-DF2 put the 7 from the gas 0.56 eV (77%) too low, the 5 splittings on the surface 0.29 eV (31%) too low and the 3 recombinations 0.28 eV (22%) too high. In rev-vdW-DF2, 29 differences between them of over 0.2 eV (0.87 on average) were 58% off, and 86% had the right sign. So rev-vdW-DF2 missed our pass mark (0.2 eV and 25%, with differences under 50% off and 85% right in sign). RPBE met it. Trends between faces are barely tested. No measured case had a halogen, a precursor or a large ligand, or was on Mo or a silicide.", "A random 162 steps were searched again on PET-MAD alone, about three times as hard and from another seed. In rev-vdW-DF2 its top was over 0.1 eV lower (about 14% of a typical barrier) in 24, and that much higher in 11. Only 10 of the lower ones were converged saddles that lead to the products, and those were at most 0.5 eV lower.", "As a test of the program alone, VASP made r²SCAN+rVV10 single points on the same structures for 1099 steps of smaller fragments without spin. Its barriers differed from our DFT code's by a mean 0.004 eV (0.6% of their mean size), and by at most 0.03."], "outcome": "The top is a saddle that was converged on DFT's forces, with a negative curvature along its mode. DFT relaxations from its two sides gave the structures before and after it. Those could stop at 0.05 eV/Å, so either may be a shelf and no true minimum. The saddle's mode hardly changes the reacting N–H or H–I distance, so it's mainly another motion, such as a turn, a slide or an approach to the slab.", "top_above_the_reactants_eV": {"rev-vdW-DF2": 2.39, "r²SCAN+rVV10": 2.66, "optB88-vdW": 2.35, "RPBE": 2.38, "range": "0.31 eV, 13% of their mean size (0.31 eV without RPBE)"}, "reaction_energy_eV": {"rev-vdW-DF2": 1.74, "r²SCAN+rVV10": 1.87, "optB88-vdW": 1.78, "RPBE": 1.91, "range": "0.17 eV, 9% of their mean size (0.13 eV without RPBE)", "signs": "agree"}, "rates": {"about": "By transition-state theory, at kT/h over the highest in free energy of the top and the two sides, with no tunnelling, diffusion or count of equivalent paths. Where two fragments meet, a constant is per site, and is to be multiplied by both coverages. The adsorbate's atoms vibrate harmonically on a rigid slab, with imaginary modes and those under 50 cm⁻¹ raised to that, which understates the entropy of what is loosely bound.", "°C": [200, 300, 400], "forward": {"rev-vdW-DF2_zero_point_change_to_the_top_eV": -0.27, "rev-vdW-DF2_prefactor_over_the_top_at_300_°C_per_s": "6.9e+12", "log10_rate_constant_per_s": {"rev-vdW-DF2": [-9.8, -5.8, -2.9], "r²SCAN+rVV10": [-12.8, -8.2, -5.0], "optB88-vdW": [-9.5, -5.5, -2.7], "RPBE": [-9.8, -5.7, -2.9], "range": [3.3, 2.7, 2.3], "range_without_RPBE": [3.3, 2.7, 2.3]}}, "backward": {"rev-vdW-DF2_zero_point_change_to_the_top_eV": -0.09, "rev-vdW-DF2_prefactor_over_the_top_at_300_°C_per_s": "4.0e+13", "log10_rate_constant_per_s": {"rev-vdW-DF2": [7.5, 8.7, 9.5], "r²SCAN+rVV10": [5.9, 7.4, 8.4], "optB88-vdW": [8.3, 9.3, 10.0], "RPBE": [9.4, 10.2, 10.8], "range": [3.5, 2.8, 2.4], "range_without_RPBE": [2.4, 1.9, 1.6]}}}, "in_rev-vdW-DF2": {"apart": {"NH3*": "N to 1 Mo", "I*": "I to 3 Mo", "HI*": "I to 3 Mo", "NH2*": "N to 2 Mo"}, "along_the_path": {"before": {"eV_against_the_top_on_the_structures_mesh": -2.44, "parting_N1–H2_Å": 1.03, "forming_H2–I5_Å": 2.96, "bonded": "N to 1 Mo; I to 3 Mo"}, "top": {"eV_against_the_top_on_the_structures_mesh": 0.0, "parting_N1–H2_Å": 2.99, "forming_H2–I5_Å": 1.8, "bonded": "N to 1 Mo; I to 3 Mo"}, "after": {"eV_against_the_top_on_the_structures_mesh": -0.02, "parting_N1–H2_Å": 2.9, "forming_H2–I5_Å": 1.85, "bonded": "N to 1 Mo; I to 3 Mo"}}, "at_the_top": {"bonds_to_the_slab_Å": {"N1–Mo(s)": [1.97], "I5–Mo(s)": [3.02, 3.03, 3.08]}, "own_bonds_Å": {"N1–H3": 1.02, "N1–H4": 1.02, "H2–I5": 1.8}, "bader_charge_e": -0.7, "bader_charges_e": {"N1": -1.18, "H2": -0.15, "H3": 0.36, "H4": 0.36, "I5": -0.09}, "work_function_eV": {"clean": 4.27, "with_it": 4.06}, "d_band_centre_of_the_bonded_atoms_when_clean_eV": -0.12, "largest_move_of_a_slab_atom_Å": 0.18, "wavenumbers_cm-1": "105i 36 43 76 78 117 277 328 415 435 557 1237 1448 3369 3472", "structure_Å": "N1 0.00 0.00 2.14; H2 0.99 -2.55 3.35; H3 0.71 -0.39 2.76; H4 -0.79 0.35 2.69; I5 1.39 -3.80 2.13; Mo(s) 0.08 0.04 0.17; Mo(s) 1.75 -4.84 -0.75; Mo(s) -0.75 -4.33 0.05; Mo(s) 3.37 -2.88 0.05"}}, "run_times": ["a search for a fragment's poses with the learned potential PET-MAD (88 atoms): 239 s on 16 vCPUs (Intel Xeon).", "a search for a step's saddles with the learned potential PET-MAD (89 atoms): 3,799 s on 16 vCPUs (AMD EPYC).", "rev-vdW-DF2 search for a saddle and its ends in our DFT code, with the learned potential PET-MAD choosing the steps, 2 runs (89 atoms): 350 to 2,454 s each on 16 vCPUs (Intel Xeon).", "rev-vdW-DF2 relaxation of a slab in our DFT code (84 atoms): 71 s on 16 vCPUs (Intel Xeon).", "rev-vdW-DF2 single point on a slab in our DFT code, with a search for lower electronic states, 3 runs (84 to 89 atoms): 73 to 595 s each on 16 vCPUs (AMD EPYC, Intel Xeon).", "r²SCAN+rVV10 single point on a slab in our DFT code, with a search for lower electronic states, 2 runs (84 to 89 atoms): 220 to 617 s each on 16 vCPUs (AMD EPYC, Intel Xeon).", "optB88-vdW single point on a slab in our DFT code, with a search for lower electronic states, 2 runs (84 to 89 atoms): 70 to 143 s each on 16 vCPUs (AMD EPYC).", "RPBE single point on a slab in our DFT code, with a search for lower electronic states, 2 runs (84 to 89 atoms): 80 to 220 s each on 16 vCPUs (AMD EPYC, Intel Xeon).", "searches for saddles and their ends with a learned potential, and not DFT (89 atoms): 21 s on one shared H100.", "rev-vdW-DF2 force constants of an adsorbate by finite differences in our DFT code (89 atoms): 1,357 s on 16 vCPUs (Intel Xeon)."]}